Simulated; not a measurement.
{"material": "amorphous Sb₃₇Ge₆Te₅₇", "family": "selector and phase-change alloys", "design": {"base": "Te", "second": "Ge", "second_percent": 6, "third": "Sb", "third_percent": 37, "fourth": null, "fourth_percent": 0}, "nominal_atomic_percent": {"Ge": 6.0, "Sb": 37.0, "Te": 57.0}, "method": "One cell of this glass, which learned potentials quenched from the melt and DFT then relaxed. One cell's values scatter about the glass's. The melts were cooled under a load, which was chosen to bring six trial glasses near their measured densities. So fast a quench leaves more disorder than a real glass has, and the composition may really crystallise or unmix. VASP then calculated the cells in r²SCAN+rVV10 at one k-point, without spin. A cell counts as relaxed if no force is over 0.15 eV/Å. A learned potential proposes how the ions follow a strain or a field, and directions in which it slides are pinned. That can leave one cell's modulus a fifth too high. The moduli are Voigt's averages, an upper bound. Neighbours are counted within 0.4 Å of the sum of their covalent radii but not across four-membered rings, and their means are over the atoms. The mean bond length averages each kind of bond's median. The formation energy is from the elements' crystals and molecules, whose runs had their own cutoff and k-meshes, with no correction. The electrons' responses are plain r²SCAN's. The spectrum is of independent electrons on a finer mesh, with the empty bands raised by HSE06's shift. Tauc's line is fitted where α is 100,000 to 400,000 per cm. The index is at 1550 nm, from that spectrum alone. The index leaves out the defects' absorption, below the Tauc gap or under 0.25 eV in r²SCAN. A nearly gapless cell's index can be a fifth from the others'.", "check_against_measurements": {"summary": "Against measurements on chalcogenide films and glasses, this method's mean error, and its root-mean-square error in a change, were: density 3% low and 4% (32 cases, and 1 with no value); Young's modulus 14% low and 20% (32 cases); index 7% high and 11% (18 cases); dielectric constant κ 4% high and 24% (8 cases, and 2 with no value); Tauc gap 22% low and 29% (27 cases). Over amorphous materials of all sorts, they were 1% high and 2% for 50 bond lengths, and 1% high and 13% for 53 coordination numbers. Between like materials the Tauc gap did no better than predicting no change. There were too few cases to judge dielectric constant κ. No formation energy or thermal conductivity was compared.", "properties": {"density": {"bar": "met", "least_change_taken_as_resolved": "10%"}, "Young's modulus": {"bar": "missed, with an error in a change of 20%, against a bar of 13% and 44% for predicting no change", "least_change_taken_as_resolved": "22%"}, "refractive index": {"bar": "missed, with an error in a change of 11%, against a bar of 3.5% and 22% for predicting no change", "least_change_taken_as_resolved": "13%"}, "mean bond length": {"bar": "missed, with an error in a change of 2.7% among films, against a bar of 2% and 22% for predicting no change", "least_change_taken_as_resolved": "4%"}, "mean coordination number": {"bar": "missed, with an error in a change of 13% (15% among films), against a bar of 10% and 69% for predicting no change", "least_change_taken_as_resolved": "17%"}}, "failed": {"Tauc gap, between like materials": "an error in a change of 29%, against a bar of 9% and 24% for predicting no change"}}, "atoms_in_the_cell": {"Ge": 6, "Sb": 36, "Te": 56}, "density_g_per_cm3": 5.734, "youngs_modulus_gpa": 17.875, "mean_coordination": 2.612, "mean_bond_length_angstrom": 2.854, "formation_energy_ev_per_atom": 0.017, "refractive_index": 4.691, "tauc_gap_ev": 0.704, "bulk_modulus_gpa": 14.251, "shear_modulus_gpa": 6.923, "hse06_gap_between_levels_at_gamma_ev": 0.969, "failures": ["It gave no response to a field. Its Born charges missed their sum rule by over 0.1 e an atom, as a stalled run's can, and it is left out."], "structure_from_the_learned_potential": {"cubic_cell_side_angstrom": 14.94, "positions_angstrom": {"Ge": [[14.073, 0.982, 2.065], [2.332, 0.087, 0.777], [6.057, 10.979, 9.966], [1.515, 2.354, 7.353], [14.934, 11.965, 3.338], [8.212, 5.633, 8.798]], "Sb": [[13.325, 5.054, 2.117], [12.128, 10.915, 8.655], [13.026, 14.688, 5.837], [7.318, 6.548, 13.954], [8.265, 5.644, 4.994], [1.539, 9.271, 14.768], [10.64, 7.872, 1.656], [2.902, 9.155, 3.943], [1.493, 9.742, 8.287], [7.662, 0.238, 14.757], [0.876, 4.153, 3.313], [5.414, 2.355, 7.651], [11.309, 7.566, 10.842], [3.825, 3.0, 4.273], [2.48, 6.092, 1.887], [7.573, 9.032, 7.163], [6.958, 9.459, 3.218], [0.909, 4.564, 10.82], [11.98, 2.561, 2.71], [6.878, 4.829, 1.313], [10.768, 11.483, 4.246], [9.107, 0.849, 4.733], [0.004, 12.864, 13.5], [3.514, 5.186, 13.147], [8.917, 12.487, 11.692], [5.115, 12.874, 3.425], [9.192, 2.04, 10.968], [10.257, 4.687, 13.921], [5.087, 13.177, 13.475], [2.498, 8.605, 10.756], [1.777, 0.212, 11.078], [10.599, 14.776, 14.356], [14.799, 7.327, 8.422], [13.23, 1.586, 9.555], [9.294, 1.449, 8.077], [6.88, 14.802, 8.17]], "Te": [[4.723, 0.401, 1.922], [2.95, 2.429, 9.738], [3.091, 4.846, 6.295], [2.03, 11.563, 5.085], [11.183, 14.543, 11.588], [6.783, 14.556, 11.652], [10.876, 14.077, 7.894], [9.742, 5.073, 2.102], [11.787, 10.68, 1.766], [4.732, 7.653, 13.652], [11.288, 10.398, 11.382], [6.924, 3.793, 10.09], [4.036, 12.572, 9.392], [1.032, 5.995, 14.341], [14.597, 7.278, 11.318], [5.522, 10.287, 5.681], [11.105, 4.141, 11.081], [7.511, 2.901, 13.82], [0.55, 14.693, 3.89], [14.251, 4.093, 8.542], [3.029, 11.91, 11.901], [0.491, 6.29, 5.345], [7.338, 13.74, 5.503], [9.409, 8.457, 4.902], [4.436, 10.311, 1.822], [5.192, 8.605, 9.44], [12.079, 2.707, 14.566], [12.664, 6.471, 4.439], [2.873, 6.126, 9.41], [10.17, 4.861, 7.329], [8.239, 8.843, 0.387], [6.676, 10.69, 12.493], [11.932, 7.165, 14.07], [3.522, 0.814, 13.32], [14.698, 11.398, 9.68], [11.157, 14.223, 3.425], [0.869, 2.43, 0.76], [2.091, 12.124, 0.336], [12.758, 2.545, 5.668], [8.174, 11.741, 8.67], [5.836, 6.665, 3.394], [6.716, 2.943, 5.129], [13.276, 13.807, 0.664], [7.62, 12.405, 2.25], [14.524, 1.657, 12.117], [3.51, 0.755, 5.977], [6.36, 6.337, 7.032], [8.511, 7.703, 10.385], [0.166, 14.908, 8.139], [12.024, 8.106, 7.956], [4.075, 3.916, 0.698], [9.826, 12.024, 14.399], [8.258, 1.747, 2.21], [13.301, 11.213, 5.474], [14.051, 10.158, 13.62], [0.48, 8.656, 2.368]]}}, "structure_relaxed_by_dft": {"cubic_cell_side_angstrom": 15.132, "positions_angstrom": {"Ge": [[14.345, 0.882, 2.161], [2.491, 0.083, 0.298], [6.075, 11.176, 9.993], [1.299, 2.414, 7.403], [15.011, 11.957, 3.52], [8.382, 5.647, 9.134]], "Sb": [[13.263, 5.126, 2.473], [12.188, 11.414, 9.543], [13.117, 14.724, 6.015], [7.473, 6.484, 14.19], [8.521, 5.685, 5.275], [1.581, 9.53, 15.053], [10.763, 8.067, 1.737], [2.898, 9.144, 4.028], [1.383, 9.999, 8.613], [7.42, 14.624, 0.382], [0.821, 4.324, 3.31], [5.423, 2.416, 7.233], [11.322, 7.724, 11.104], [3.473, 2.918, 4.014], [2.46, 6.18, 1.741], [7.515, 9.063, 7.454], [7.169, 9.32, 3.224], [1.1, 4.591, 10.756], [12.259, 2.463, 2.926], [6.981, 4.853, 1.424], [10.945, 11.499, 4.554], [8.941, 1.156, 4.72], [0.015, 13.08, 13.78], [3.568, 5.366, 13.223], [8.923, 12.817, 11.653], [5.05, 12.867, 3.458], [9.177, 2.128, 11.273], [10.675, 4.803, 14.335], [5.162, 13.453, 13.466], [2.338, 8.505, 10.932], [1.904, 0.356, 11.01], [11.396, 0.232, 14.104], [14.746, 7.669, 8.503], [13.264, 1.668, 9.932], [9.365, 1.457, 7.74], [6.835, 0.018, 7.99]], "Te": [[4.64, 0.232, 1.961], [3.043, 2.577, 9.621], [3.386, 4.983, 5.864], [2.068, 11.6, 5.087], [11.962, 14.351, 11.522], [6.718, 14.721, 11.519], [10.905, 14.303, 7.992], [9.898, 4.98, 2.113], [11.636, 10.823, 1.904], [4.968, 7.736, 13.869], [11.224, 10.407, 12.052], [7.036, 3.801, 10.479], [3.958, 12.735, 9.591], [1.078, 6.096, 14.39], [14.797, 7.464, 11.369], [5.679, 10.197, 5.588], [11.281, 3.936, 11.296], [8.025, 2.553, 14.145], [0.469, 14.697, 4.022], [14.361, 4.152, 8.733], [3.024, 12.069, 12.103], [0.631, 6.154, 5.511], [7.354, 14.069, 5.432], [9.455, 8.421, 4.982], [4.488, 10.333, 1.911], [5.217, 8.862, 9.256], [12.819, 3.098, 14.862], [12.849, 6.329, 4.968], [2.685, 6.362, 9.079], [10.411, 5.228, 7.546], [8.453, 8.873, 0.234], [6.862, 10.985, 12.537], [12.214, 7.287, 14.424], [3.787, 1.041, 13.241], [14.912, 11.782, 10.078], [11.164, 14.265, 3.819], [1.0, 2.271, 0.847], [2.045, 12.305, 0.487], [12.837, 2.427, 5.779], [8.166, 11.809, 8.604], [6.007, 6.709, 3.39], [6.65, 2.991, 4.707], [13.293, 13.978, 0.713], [7.658, 12.524, 2.273], [14.97, 1.859, 12.246], [3.401, 0.811, 5.98], [6.527, 6.176, 7.308], [8.536, 7.783, 10.683], [0.128, 0.111, 8.355], [12.039, 8.782, 8.408], [4.219, 3.985, 0.476], [9.653, 13.009, 14.466], [9.138, 1.527, 1.431], [13.495, 11.282, 5.723], [14.287, 10.359, 13.897], [0.522, 8.617, 2.402]]}}, "run_times": ["melt and quench on a learned NEP in LAMMPS, and an anneal on PET-MAD-S 1.6, 6 runs (98 to 102 atoms): 1,286 to 1,448 s each on 4 vCPUs (AMD EPYC).", "r²SCAN+rVV10 relaxation in VASP, 5 runs (98 to 102 atoms): 607 to 1,788 s each on 16 vCPUs (AMD EPYC, Intel Xeon).", "r²SCAN response to a field in VASP, 2 runs (98 atoms): 6,485 to 14,029 s each on 16 vCPUs (AMD EPYC, Intel Xeon).", "r²SCAN+rVV10 elastic constants in VASP, 5 runs (98 to 102 atoms): 1,011 to 1,881 s each on 16 vCPUs (AMD EPYC, Intel Xeon).", "HSE06 levels in VASP, 3 runs (98 to 102 atoms): 153 to 337 s each on 16 vCPUs (AMD EPYC, Intel Xeon).", "r²SCAN optical spectrum in VASP, 3 runs (98 to 102 atoms): 430 to 505 s each on 16 vCPUs (AMD EPYC, Intel Xeon).", "r²SCAN response to a field in VASP, with no result: 123 s on 16 vCPUs (AMD EPYC)."]}